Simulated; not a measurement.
{"formula": "CoGeIrO6", "space_group": "P-31c", "property": "relaxed structure and formation energy", "method": {"name": "r²SCAN+U (U = 2.3 eV on Co)", "program": "dft", "known_error": "On oxides and halides with a U in our tests, it missed measured formation enthalpies by 0.03 eV per atom and volumes by 1% on average. Its competing phases and elements may have used any of our builds. Put on one zero, their energies agreed within 0.13 meV per atom in nine of ten, but about one magnetic run in fifty ended in another state."}, "notes": ["A learned potential took the relaxation's first steps, and DFT finished it. No distortion of lower symmetry was looked for, except any that an order of spins or orbitals brings, so the crystal may be unstable against one.", "The values with spin–orbit coupling rest on a further run, with no atom moved and the spins started along c. All the others leave it out.", "The hull is built from a list of measured and predicted phases of these elements, in the same method. Most of those were relaxed by a learned potential and then loosely by DFT, which in a few left the potential's cell as it was.", "The energies of the metals with a U, and of O₂, F₂ and Cl₂, each have a shift that is fitted to measured formation enthalpies.", "Our list of phases has no other structure of this formula, so none was compared.", "Its gap is called direct or indirect in the zone of the magnetic cell, which is twice as large as the crystal's primitive cell and folds its bands.", "The magnetic orders were compared without spin–orbit coupling, which is strong on Ir, and can change which is lowest.", "r²SCAN+U can choose the wrong magnetic order, or give one to a crystal that really has none."], "caution": "Some of these results are doubtful; see the notes after them.", "structure": {"cell": {"a": 4.986, "c": 8.716}, "sites": [["Co", "2b", 0, 0, 0], ["Ge", "2c", "1/3", "2/3", 0.25], ["Ir", "2d", "2/3", "1/3", 0.25], ["O", "12i", 0.0059, 0.3561, 0.1329]], "relaxed_in": "r²SCAN+U (U = 2.3 eV on Co)", "before_relaxation": {"source": "a calculated one from the Alexandria database", "space_group": "P-31c", "cell": {"a": 5.054, "c": 8.706}, "sites": [["Co", "2b", 0, 0, 0], ["Ge", "2c", "1/3", "2/3", 0.25], ["Ir", "2d", "2/3", "1/3", 0.25], ["O", "12i", 0.0051, 0.3537, 0.1316]]}}, "values": {"formation_energy_eV_per_atom": -1.254, "energy_above_hull_meV_per_atom": 89, "band_gap_eV": 0.22, "gap_is_direct": false, "least_direct_gap_eV": 0.37, "density_g_per_cm3": 7.43, "volume_Å3_per_atom": 10.42, "magnetic_order": "antiferromagnetic", "kind_of_order_is_decided_in_this_method": false, "net_moment_μB_per_formula_unit": 0.0, "formation_energy_with_spin_orbit_eV_per_atom": -1.264, "band_gap_with_spin_orbit_eV": 0.16, "dimensions_of_bonding": 3, "is_polar": false, "nearest_neighbours_Å": {"Ge–O": 1.89, "Ir–O": 1.93, "Co–O": 2.11}, "neighbours": {"Co": "6 O at 2.11 Å [CoO₆ octahedron]", "Ge": "6 O at 1.89 Å [GeO₆ octahedron, angles 83 to 94°]", "Ir": "6 O at 1.93 Å [IrO₆ octahedron, angles 81 to 95°]", "O": "1 Ge at 1.89 Å, 1 Ir at 1.93 Å and 1 Co at 2.11 Å"}, "shortest_distances_of_other_pairs_Å": {"Ge–Ir": 2.88, "Co–Ge": 3.61, "Co–Ir": 3.61}, "lowest_mixture_of_other_formulas": [{"formula": "CoIrO4", "space_group": "I4_1md", "share_of_atoms": 0.667, "formation_energy_eV_per_atom": -1.057, "structure_is_from": "Alexandria"}, {"formula": "GeO2", "space_group": "P4_2/mnm", "share_of_atoms": 0.333, "formation_energy_eV_per_atom": -1.917, "structure_is_from": "the Materials Project"}], "energy_above_that_mixture_meV_per_atom": 89}, "notes_on_the_results": {"notes": ["Through its 6 O, Co shares corners with 6 Ge and 6 Ir. Through its 6 O, Ge shares edges with 3 Ir, and corners with 6 Co. Through its 6 O, Ir shares edges with 3 Ge, and corners with 6 Co.", "The formation energy is relative to Co's fitted energy, diamond Ge, fcc Ir and O₂'s fitted energy.", "The magnetic order is undecided, since the states that were compared may fill their orbitals differently.", "In its magnetic order, a distortion strains the crystal by up to 0.3%, which is averaged out in the structure that is given.", "Occupations of the d shells' natural orbitals, out of 1 for each spin, with U = 2.3 eV on Co: Co, majority 1.00, 0.99 × 2, 0.98, 0.97 and minority 0.99, 0.96, 0.12, 0.11, 0.05.", "The electrons with a U may settle in several states, and this is the lowest that a search found in this cell.", "Spin–orbit coupling changes the gap by at most a third, and on average narrows the direct gaps by under a third of the least one, so the bands are taken not to be inverted by it. Its band edges weren't searched for again with spin–orbit coupling, so its gap with that may be too wide.", "The crystal has moments on Ir, which has no U, and in our tests on such compounds so narrow a gap in r²SCAN+U was typically a seventh of HSE06's."]}, "run_times": {"relaxation_and_ground_state": ["The learned potential PET-OMat, first guess at the structure, which DFT may not use (18 atoms): 10 s on 4 vCPUs (Intel Xeon).", "r²SCAN+U single point, 12 runs: from 13 s to 29 s (both of those: 18 atoms, 75 k-points, spin-polarised) on 4 vCPUs (AMD EPYC), summing to 4.0 min.", "r²SCAN+U single point, 19 runs (spin-polarised): from 8 s (18 atoms, 196 k-points, light settings) to 52 s (36 atoms, 160 k-points) on 16 vCPUs (AMD EPYC), summing to 8.0 min.", "r²SCAN+U search for the lowest filling of the orbitals, 4 runs (spin-polarised, light settings): from 36 s (36 atoms, 12 k-points) to 2.9 min (18 atoms, 18 k-points) on 4 vCPUs (AMD EPYC), summing to 6.6 min.", "r²SCAN+U relaxation, 8 runs: from 15 s (18 atoms, 320 k-points, 6 steps) to 55 s (18 atoms, 216 k-points, spin-polarised, 8 steps) on 16 vCPUs (AMD EPYC), summing to 4.5 min.", "r²SCAN+U single point with band energies, 4 runs (36 atoms, spin-polarised): from 18 s (45 k-points, bands at 14 k-points) to 85 s (160 k-points, bands at 129 k-points) on 16 vCPUs (AMD EPYC), summing to 3.1 min.", "r²SCAN+U+SOC single point with band energies (36 atoms, 45 k-points, bands at 14 k-points): 79 s on 16 vCPUs (AMD EPYC).", "Together these used 5.2 vCPU-hours."]}}